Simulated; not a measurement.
{"fragment": "CHCHCHCHCH", "formula": "C5H5", "face": "Ru(0001)", "about": "Part of a network of reactions for the thermal atomic layer deposition of Ru on itself. The slab was cut from the crystal at rev-vdW-DF2's lattice (a = 2.711, c = 4.276 Å), and is 6.4 Å thick, with its lowest 50% of atoms held. In rev-vdW-DF2's tests of this slab with Cl, CO and an adatom, a finer k-mesh than the energies' moved an energy of adsorption by up to 0.01 eV (0.5%), a wider cell (where the site was the same) by 0.01 eV (0.6%), and more held layers by 0.07 eV (3.3%), where the percentages are of those energies' mean size.", "method": "Plane-wave PAW DFT. rev-vdW-DF2 made the structures and vibrations, from starts that learned potentials proposed, and r²SCAN+rVV10, optB88-vdW and RPBE are single points on those structures. optB88-vdW is close kin to rev-vdW-DF2, so their agreement shows little, and RPBE has no dispersion, so it binds large fragments too weakly. A star marks what is adsorbed. Each fragment is alone in its cell on a clean face, where a film that grows is crowded and rough. Energies are electronic, with no zero-point energy unless they say so. The slab is Ru64, with its lowest 32 atoms held, in a cell of 1.02 nm² by 22.5 Å, with a dipole correction. Its k-mesh is 2×2 shifted for structures and 3×3 shifted for energies, which are extrapolated from a Gaussian smearing of 0.2 eV. Each energy had a search for lower electronic states. rev-vdW-DF2's also tested for a magnet, and the other methods have spin only where it found one. Free molecules and solids were relaxed in rev-vdW-DF2 too, in cells and meshes of their own, and each method has one cutoff for them and the slab. Atoms count as bonded within 1.22 times the sum of their covalent radii plus 0.1 Å, and hollows of different stacking aren't told apart. Wavenumbers are with the slab held still, so by the reduced mass the stretch of a bond to one of its atoms is too low, by up to about half where that atom is much the lighter.", "search": "The learned potential PET-MAD relaxed 64 starts, which were made by docking it at random sites. It then tried 32 changes to the lowest. Another learned potential relaxed 96 more starts. DFT relaxed 5 of the proposed structures.", "known_errors": ["Against 9 binding energies of H, O and small molecules on Ru, Rh and Ir, derived from measurements, the mean absolute error was 0.33 eV (29% of the mean size) in rev-vdW-DF2, 0.49 (43%) in r²SCAN+rVV10, 0.33 (29%) in optB88-vdW and 0.29 (25%) in RPBE. In rev-vdW-DF2, all of them were too strong. RPBE's error is mostly that of NH₃ and two alkanes, which it binds too weakly or not at all. In rev-vdW-DF2, 7 differences between them of over 0.2 eV (0.61 on average) were 25% off, and 100% had the right sign. So rev-vdW-DF2 missed our pass mark (0.2 eV and 25%, with differences under 50% off and 85% right in sign). Trends between faces are barely tested. No measured case had a halogen, a precursor or a large ligand, or was on Mo or a compound.", "A random 75 early fragments were searched again, about three times as hard and from another seed. In rev-vdW-DF2 that found a state over 0.1 eV lower (3% of a mean formation energy) in 6 of them, by at most 0.8 eV. The larger ones among them had had about 50 to 65 starts on PET-MAD, where later ones have 112."], "first_starts_that_became_something_else_on_PET-MAD": {"(Cp)*": 3, "cyclo[CH(CH)CHCHCH]*": 1}, "formation_energy_eV": {"reaction": "5 CH4(g) → CHCHCHCHCH* + 7.5 H2(g)", "rev-vdW-DF2": 3.45, "r²SCAN+rVV10": 3.78, "optB88-vdW": 3.71, "RPBE": 5.54, "range": "2.09 eV, 51% of their mean size (0.33 eV without RPBE)", "signs": "agree"}, "in_rev-vdW-DF2": {"bonded": "C to 3 Ru (×2); H to 1 Ru (×2); C to 1 Ru (×2)", "bonds_to_the_slab_Å": {"C1–Ru(s)": [2.04, 2.12, 2.19], "H2–Ru(s)": [1.89], "C3–Ru(s)": [2.2], "C7–Ru(s)": [2.2], "C9–Ru(s)": [2.04, 2.12, 2.19], "H10–Ru(s)": [1.89]}, "own_bonds_Å": {"C1–H2": 1.18, "C1–C3": 1.44, "C3–C5": 1.43, "C5–C7": 1.43, "C7–C9": 1.44, "C9–H10": 1.18}, "bader_charge_e": -0.82, "bader_charges_e": {"C1": -0.4, "C3": -0.09, "C5": -0.06, "C7": -0.09, "C9": -0.4}, "work_function_eV": {"clean": 5.3, "with_it": 4.45}, "d_band_centre_of_the_bonded_atoms_when_clean_eV": -1.46, "largest_move_of_a_slab_atom_Å": 0.2, "wavenumbers_cm-1": "130 173 252 291 399 423 456 475 532 544 680 698 766 795 815 894 943 1055 1144 1163 1224 1249 1343 1393 1420 2158 2166 3041 3045 3063", "poses_and_their_eV_above_it_on_the_structures_mesh": [["C to 3 Ru (×2); H to 1 Ru (×2); C to 1 Ru (×2)", 0.0], ["C to 3 Ru; H to 1 Ru; C to 1 Ru (×3); C to 2 Ru", 0.1], ["C to 3 Ru; H to 1 Ru; C to 1 Ru (×3); C to 2 Ru", 0.11], ["C to 2 Ru; C to 1 Ru (×3); C to 3 Ru; H to 1 Ru", 0.13], ["C to 3 Ru (×3); C to 1 Ru (×2); H to 1 Ru", 0.19]], "structure_Å": "C1 0.00 0.00 1.47; H2 1.00 -0.50 1.86; C3 -1.12 -0.49 2.22; H4 -1.04 -1.42 2.80; C5 -2.31 0.28 2.37; H6 -3.16 -0.20 2.88; C7 -2.38 1.70 2.22; H8 -3.14 2.24 2.80; C9 -1.39 2.42 1.47; H10 -1.31 3.53 1.86; Ru(s) -1.46 -0.83 0.07; Ru(s) 1.33 -0.80 0.02; Ru(s) -0.02 1.60 0.20; Ru(s) -2.84 1.57 0.07; Ru(s) -1.42 3.97 0.03"}, "run_times": ["a search for a fragment's poses with the learned potential PET-MAD (74 atoms): 186 s on 16 vCPUs (AMD EPYC).", "relaxations with a learned potential, and not DFT (74 atoms): 15 s on one shared H100.", "rev-vdW-DF2 relaxation of a slab, 6 runs (64 to 74 atoms): 29 to 181 s each on 16 vCPUs (AMD EPYC).", "rev-vdW-DF2 single point on a slab, with a search for lower electronic states, 3 runs (64 to 74 atoms): 16 to 310 s each on 16 vCPUs (AMD EPYC).", "r²SCAN+rVV10 single point on a slab, with a search for lower electronic states, 2 runs (64 to 74 atoms): 121 to 130 s each on 16 vCPUs (AMD EPYC).", "optB88-vdW single point on a slab, with a search for lower electronic states, 2 runs (64 to 74 atoms): 32 to 47 s each on 16 vCPUs (AMD EPYC).", "RPBE single point on a slab, with a search for lower electronic states, 2 runs (64 to 74 atoms): 24 to 40 s each on 16 vCPUs (AMD EPYC).", "rev-vdW-DF2 force constants of an adsorbate by finite differences in the DFT code, 2 runs (74 atoms): 306 to 363 s each on 16 vCPUs (AMD EPYC)."]}